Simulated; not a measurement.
{"formula": "CaRhIrO6", "space_group": "P-31c", "property": "effective masses", "method": {"name": "r²SCAN without spin–orbit coupling or phonons, as the bare bands' conductivity masses, averaged over each edge's carriers at 300 K", "program": "The DFT code and BoltzTraP2 26.3.1"}, "notes": ["A carrier's mass is the harmonic mean over directions.", "The distance to the next band is the least at one k-point, among the states within 0.1 eV of the edge.", "The masses are averaged over magnetic domains.", "Spin–orbit coupling on its heavy atoms can change the masses markedly.", "The moments are held in their order, which a real crystal may have lost at 300 K. Another order, even of nearly the same energy, can halve or double a heavy mass.", "The remaining notes are on the crystal's structure and ground state.", "The magnetic orders were compared without spin–orbit coupling, which is strong on Rh and Ir, and can change which is lowest.", "r²SCAN can choose the wrong magnetic order, or give one to a crystal that really has none."], "caution": "Some of these results are doubtful; see the notes after them.", "structure": {"cell": {"a": 5.173, "c": 9.9}, "sites": [["Ca", "2b", 0, 0, 0], ["Rh", "2c", "1/3", "2/3", 0.25], ["Ir", "2d", "2/3", "1/3", 0.25], ["O", "12i", 0.0049, 0.3684, 0.644]], "relaxed_in": "r²SCAN", "starting_structure": "a calculated one from the Alexandria database"}, "values": {"electron_mass_mₑ": 5.6, "electron_masses_by_direction_mₑ": {"in the ab plane": 5.7, "along c": 5.6}, "electron_density_of_states_mass_mₑ": 7.9, "effective_density_of_conduction_states_at_300_K_per_cm3": 5.6e+20, "distance_to_the_next_conduction_band_of_its_spin_eV": 0.0, "hole_mass_mₑ": 5.9, "hole_masses_by_direction_mₑ": {"in the ab plane": 4.6, "along c": 14}, "hole_density_of_states_mass_mₑ": 8.2, "effective_density_of_valence_states_at_300_K_per_cm3": 5.9e+20, "distance_to_the_next_valence_band_of_its_spin_eV": 0.0}, "ground_state": {"method": "r²SCAN", "program": "dft", "energy_above_hull_meV_per_atom": 38, "magnetic_order": "antiferromagnetic", "kind_of_order_is_decided_in_this_method": false}, "notes_on_the_results": {"notes": ["The gap of these bands, 0.24 eV, is well under HSE06's, 0.85, but HSE06 can overstate the gaps of such compounds, so either may be the nearer.", "The real crystal may be a metal, without these band edges.", "The magnetic cell is twice as large as the crystal's primitive cell. That folds the bands, so the next band can be the same one, brought from another wavevector.", "The remaining notes are on the crystal's structure and ground state.", "The magnetic order is undecided, since the states that were compared may fill their orbitals differently.", "In its magnetic order, a distortion strains the crystal by up to 1.1% and shifts atoms by up to 0.02 Å, which is averaged out in the structure that is given.", "The ground state's band edges weren't searched for again with spin–orbit coupling, so its gap with that may be too wide.", "Without a U, the gap in r²SCAN of a compound with moments on an open d shell can be several times too narrow."], "on_the_method": {"known_error": "We have no test on magnets or on bands as narrow as its electrons' and holes', whose masses depend strongly on the functional, and whose real carriers often hop as small polarons."}}, "run_times": {"this_property": ["r²SCAN single point with band energies, 6 runs (36 atoms, 90 k-points, spin-polarised): from 23 s (bands at 1 k-point) to 2.2 min (bands at 320 k-points) on 16 vCPUs (AMD EPYC), summing to 8.7 min.", "BoltzTraP2, band interpolation and Boltzmann transport (36 atoms, 26 bands, 518 irreducible k-points): 7 s on 4 vCPUs (AMD EPYC).", "Together these used 2.3 vCPU-hours."]}}